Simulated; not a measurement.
{"formula": "YGa3", "space_group": "P6_3/mmc", "property": "relaxed structure and formation energy", "method": {"name": "r²SCAN", "program": "dft", "known_error": "On alloys and other crystals with few anions or none in our tests, it missed measured formation enthalpies by 0.05 eV per atom and volumes by 1.5% on average. Its competing phases and elements may have used any of our builds. Put on one zero, their energies agreed within 0.13 meV per atom in nine of ten, but about one magnetic run in fifty ended in another state."}, "notes": ["A learned potential took the relaxation's first steps, and DFT finished it. No distortion of lower symmetry was looked for, except any that an order of spins or orbitals brings, so the crystal may be unstable against one.", "The hull is built from a list of measured and predicted phases of these elements, in the same method. Most of those were relaxed by a learned potential and then loosely by DFT, which in a few left the potential's cell as it was.", "In our tests the cohesive energies of 22 transition metals missed by 0.4 eV per atom on average, and a compound carries its elements' errors in proportion.", "The states at the Fermi level are averaged over about 0.1 eV.", "The formation energy is relative to hcp Y (ferromagnetic in r²SCAN, unlike the real metal; the moments lower that metal by about 40 meV per Y atom) and α-Ga.", "The relaxed crystal is itself among the listed phases, one from the Materials Project."], "structure": {"cell": {"a": 6.282, "c": 4.488}, "sites": [["Y", "2c", "1/3", "2/3", 0.25], ["Ga", "6h", 0.8553, 0.7106, 0.25]], "relaxed_in": "r²SCAN", "before_relaxation": {"source": "a calculated one from the Materials Project", "space_group": "P6_3/mmc", "cell": {"a": 6.285, "c": 4.484}, "sites": [["Y", "2c", "1/3", "2/3", 0.25], ["Ga", "6h", 0.8555, 0.711, 0.25]]}}, "values": {"formation_energy_eV_per_atom": -0.58, "energy_above_hull_meV_per_atom": 8, "cohesive_energy_eV_per_atom": 3.74, "band_gap_eV": 0.0, "states_at_fermi_level_per_eV_per_atom": 0.25, "unenhanced_sommerfeld_coefficient_mJ_per_K2_per_mol_of_atoms": 0.58, "density_g_per_cm3": 6.45, "volume_Å3_per_atom": 19.18, "magnetic_order": "none", "dimensions_of_bonding": 3, "is_polar": false, "nearest_neighbours_Å": {"Ga–Ga": 2.73, "Y–Ga": 3.04}, "neighbours": {"Y": "12 Ga (6 at 3.04 and 6 at 3.15 Å) [distorted anticuboctahedron]", "Ga": "6 Ga (2 at 2.73 and 4 at 2.74 Å) and 4 Y (2 at 3.04 and 2 at 3.15 Å)"}, "lowest_mixture_of_other_formulas": [{"formula": "Y3Ga8", "space_group": "C2/m", "share_of_atoms": 0.825, "formation_energy_eV_per_atom": -0.64, "structure_is_by_analogy": true}, {"formula": "YGa6", "space_group": "P4/nbm", "share_of_atoms": 0.175, "formation_energy_eV_per_atom": -0.345, "structure_is_from": "the Materials Project"}], "energy_above_that_mixture_meV_per_atom": 8}, "notes_on_the_results": {"notes": ["Another structure of this formula, one built by analogy with a form of YAl₃, in space group R-3m, lies 10 meV per atom above the crystal.", "No moments survive from a start with parallel spins.", "Its electrons could fill whole bands, but these overlap the next by at least 1.54 eV."]}, "run_times": {"relaxation_and_ground_state": ["r²SCAN single point, 4 runs (8 atoms): from 7 s (704 k-points) to 9 s (80 k-points, spin-polarised) on 4 vCPUs, summing to 31 s.", "r²SCAN relaxation, 2 runs (8 atoms): 8 s (288 k-points, 6 steps) and 13 s (704 k-points, 5 steps) on 4 vCPUs.", "r²SCAN single point with band energies (8 atoms, 441 k-points, bands at 152 k-points): 12 s on 4 vCPUs (AMD EPYC).", "Together these used 4.3 vCPU-minutes."]}}